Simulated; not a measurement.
{"formula": "Y5ScZn4", "space_group": "Pmmm", "property": "relaxed structure and formation energy", "method": {"name": "r²SCAN", "program": "dft", "known_error": "On alloys and other crystals with few anions or none in our tests, it missed measured formation enthalpies by 0.05 eV per atom and volumes by 1.5% on average. Its competing phases and elements may have used any of our builds. Put on one zero, their energies agreed within 0.13 meV per atom in nine of ten, but about one magnetic run in fifty ended in another state."}, "notes": ["A learned potential took the relaxation's first steps, and DFT finished it. No distortion of lower symmetry was looked for, except any that an order of spins or orbitals brings, so the crystal may be unstable against one.", "The hull is built from a list of measured and predicted phases of these elements, in the same method. Most of those were relaxed by a learned potential and then loosely by DFT, which in a few left the potential's cell as it was.", "In our tests the cohesive energies of 22 transition metals missed by 0.4 eV per atom on average, and a compound carries its elements' errors in proportion.", "The states at the Fermi level are averaged over about 0.1 eV.", "A label such as Y1 counts that element's sites, in the structure's order.", "The formation energy is relative to hcp Y (ferromagnetic in r²SCAN, unlike the real metal; the moments lower that metal by about 40 meV per Y atom), hcp Sc (ferromagnetic in r²SCAN, unlike the real metal; the moments lower that metal by about 40 meV per Sc atom) and hcp Zn.", "Our list of phases has no other structure of this formula, so none was compared.", "r²SCAN can give a metal moments that are too large, or that the real one lacks, and can choose the wrong order."], "values": {"formation_energy_eV_per_atom": -0.294, "energy_above_hull_meV_per_atom": 29, "cohesive_energy_eV_per_atom": 3.35, "band_gap_eV": 0.0, "states_at_fermi_level_per_eV_per_atom": 0.83, "unenhanced_sommerfeld_coefficient_mJ_per_K2_per_mol_of_atoms": 1.96, "density_g_per_cm3": 5.18, "volume_Å3_per_atom": 24.07, "magnetic_order": "ferrimagnetic", "kind_of_order_is_decided_in_this_method": true, "net_moment_μB_per_formula_unit": 0.5, "dimensions_of_bonding": 3, "is_polar": false, "nearest_neighbours_Å": {"Y–Zn": 3.06, "Sc–Sc": 3.34}, "neighbours": {"Y1, Y2, Y3, Y4, Y6 and Y8": "8 Zn at 3.07 to 3.10 Å and 6 Y at 3.54 to 3.59 Å", "Y5, Y7 and Y9": "4 Zn at 3.06 to 3.08 Å, 4 Sc at 3.44 to 3.51 Å and 5 Y at 3.54 to 3.59 Å", "Sc1 and Sc2": "4 Sc at 3.34 to 3.75 Å and 8 Y at 3.44 to 3.51 Å", "Zn1, Zn2, Zn3 and Zn4": "8 Y at 3.06 to 3.10 Å"}, "shortest_distances_of_other_pairs_Å": {"Zn–Zn": 3.53}, "lowest_mixture_of_other_formulas": [{"formula": "Y2Zn", "space_group": "Pnma", "share_of_atoms": 0.6, "formation_energy_eV_per_atom": -0.273, "structure_is_from": "OQMD"}, {"formula": "ScZn", "space_group": "Pm-3m", "share_of_atoms": 0.2, "formation_energy_eV_per_atom": -0.407, "structure_is_from": "the Materials Project"}, {"formula": "YZn", "space_group": "Pm-3m", "share_of_atoms": 0.2, "formation_energy_eV_per_atom": -0.385, "structure_is_from": "the Materials Project"}], "energy_above_that_mixture_meV_per_atom": 29}, "structure": {"cell": {"a": 3.545, "b": 14.253, "c": 19.062}, "sites": [["Y", "1a", 0, 0, 0], ["Y", "1e", 0, 0.5, 0], ["Y", "2m", 0, 0.25, 0], ["Y", "2q", 0, 0, 0.1873], ["Y", "2q", 0, 0, 0.3728], ["Y", "2r", 0, 0.5, 0.1875], ["Y", "2r", 0, 0.5, 0.3733], ["Y", "4u", 0, 0.2503, 0.187], ["Y", "4u", 0, 0.2497, 0.3754], ["Sc", "2p", 0.5, 0.1171, 0.5], ["Sc", "2p", 0.5, 0.3799, 0.5], ["Zn", "4v", 0.5, 0.1252, 0.0946], ["Zn", "4v", 0.5, 0.1262, 0.281], ["Zn", "4v", 0.5, 0.374, 0.2823], ["Zn", "4v", 0.5, 0.375, 0.0941]], "relaxed_in": "r²SCAN", "before_relaxation": {"source": "a calculated one from the Alexandria database", "space_group": "P4/mmm", "cell": {"a": 3.563, "c": 19.013}, "sites": [["Y", "1a", 0, 0, 0], ["Y", "2g", 0, 0, 0.1886], ["Y", "2g", 0, 0, 0.3775], ["Sc", "1d", 0.5, 0.5, 0.5], ["Zn", "2h", 0.5, 0.5, 0.095], ["Zn", "2h", 0.5, 0.5, 0.2837]]}}, "notes_on_the_results": {"notes": ["The crystal's relaxation began in space group P4/mmm with 10 atoms in the primitive cell, and didn't keep that symmetry.", "Against the structure on which the magnetic orders were first compared, the lowest one's relaxation shifts atoms by up to 0.11 Å."]}, "run_times": {"relaxation_and_ground_state": ["The learned potential PET-MAD, first guess at the structure, which DFT may not use (10 atoms): 14 s on 4 vCPUs (AMD EPYC).", "r²SCAN single point, 8 runs: from 10 s (10 atoms, 128 k-points, light settings) to 42 s (20 atoms, 64 k-points, spin-polarised, light settings) on 4 vCPUs (AMD EPYC), summing to 3.7 min.", "r²SCAN single point, 12 runs (spin-polarised): from 15 s (10 atoms, 392 k-points, light settings) to 3.8 min (40 atoms, 128 k-points) on 16 vCPUs (AMD EPYC), summing to 12 min.", "r²SCAN relaxation, 2 runs (spin-polarised): 17 s (10 atoms, 162 k-points, 4 steps) and 5.0 min (40 atoms, 54 k-points, 9 steps) on 16 vCPUs (AMD EPYC).", "r²SCAN single point (20 atoms, 81 k-points, spin-polarised, light settings): 37 s on 16 vCPUs (AMD EPYC).", "r²SCAN single point with band energies (40 atoms, 128 k-points, bands at 72 k-points, spin-polarised): 6.2 min on 16 vCPUs (AMD EPYC).", "Together these used 6.6 vCPU-hours."]}}